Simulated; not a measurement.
{"formula": "La2ZrS5", "space_group": "Pnma", "property": "spin–orbit splittings at the band edges", "method": {"name": "r²SCAN with spin–orbit coupling", "program": "dft", "known_error": "In our tests on 11 semiconductors with no atom heavier than tellurium, r²SCAN's split-off energies were typically 5% under the measured ones (in Carrier and Wei, arXiv:cond-mat/0403409), while its gaps are usually too narrow, and its spin splittings have had only one test against measurement (Sakano et al., arXiv:1205.3005)."}, "notes": ["The bands, and so the gap, were made self-consistent with spin–orbit coupling, with no atom moved.", "The crystal has an inversion, which with time reversal keeps every level twofold, so no band's spins are split.", "The remaining notes are on the crystal's structure and ground state.", "The gap in r²SCAN is typically 20 to 30% too narrow, by our tests."], "values": {"r²SCAN_gap_without_the_coupling_eV": 1.42, "r²SCAN_gap_with_the_coupling_eV": 1.41, "valence_top_at": "Γ", "conduction_bottom_at": "Γ", "valence_spin_splitting_meV": 0, "valence_spin_splitting_coefficient_α_eV_Å": 0, "conduction_spin_splitting_meV": 0, "conduction_spin_splitting_coefficient_α_eV_Å": 0}, "structure": {"cell": {"a": 11.599, "b": 8.224, "c": 7.445}, "sites": [["La", "8d", 0.1724, 0.0013, 0.0529], ["Zr", "4c", 0.0093, 0.25, 0.5729], ["S", "4c", 0.0046, 0.25, 0.9417], ["S", "4c", 0.19, 0.25, 0.3576], ["S", "4c", 0.2932, 0.25, 0.8368], ["S", "8d", 0.0762, 0.5339, 0.6739]], "relaxed_in": "r²SCAN", "starting_structure": "a measured one from the Crystallography Open Database"}, "ground_state": {"method": "r²SCAN", "program": "dft", "energy_above_hull_meV_per_atom": 0, "magnetic_order": "none"}, "notes_on_the_results": {"notes": ["Without the coupling, neither edge is a threefold level that lies clear of the other bands, so no split-off energy is given."]}, "run_times": {"this_property": ["r²SCAN+SOC single point with band energies (32 atoms, 18 k-points, with a search for the band edges over many further k-points): 63 s on 16 vCPUs (AMD EPYC)."]}}